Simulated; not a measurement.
{"formula": "TiCuP2", "space_group": "P4/nmm", "property": "relaxed structure and formation energy", "method": {"name": "r²SCAN", "program": "dft", "known_error": "On compounds other than oxides and halides in our tests, it missed measured formation enthalpies by 0.06 eV per atom and volumes by 1.6% on average. Its competing phases and elements may have used any of our builds. Put on one zero, their energies agreed within 0.13 meV per atom in nine of ten, but about one magnetic run in fifty ended in another state."}, "notes": ["A learned potential took the relaxation's first steps, and DFT finished it. No distortion of lower symmetry was looked for, except any that an order of spins or orbitals brings, so the crystal may be unstable against one.", "The hull is built from a list of measured and predicted phases of these elements, in the same method. Most of those were relaxed by a learned potential and then loosely by DFT, which in a few left the potential's cell as it was.", "In our tests the cohesive energies of 22 transition metals missed by 0.4 eV per atom on average, and a compound carries its elements' errors in proportion.", "The states at the Fermi level are averaged over about 0.1 eV.", "A label such as P1 counts that element's sites, in the structure's order.", "The formation energy is relative to ω-Ti (lower in r²SCAN than its usual form), fcc Cu and black P (measured enthalpies usually start from red P or else from white P, which lies higher).", "Our list of phases has no other structure of this formula, so none was compared."], "values": {"formation_energy_eV_per_atom": -0.657, "energy_above_hull_meV_per_atom": 75, "cohesive_energy_eV_per_atom": 4.49, "band_gap_eV": 0.0, "states_at_fermi_level_per_eV_per_atom": 0.35, "unenhanced_sommerfeld_coefficient_mJ_per_K2_per_mol_of_atoms": 0.81, "density_g_per_cm3": 5.3, "volume_Å3_per_atom": 13.58, "magnetic_order": "none", "dimensions_of_bonding": 3, "is_polar": false, "nearest_neighbours_Å": {"Cu–P": 2.39, "P–P": 2.46, "Ti–P": 2.56}, "neighbours": {"Ti": "8 P (4 at 2.56 and 4 at 2.64 Å), 4 Cu at 3.15 Å and 4 Ti at 3.48 Å", "Cu": "4 P at 2.39 Å, 4 Cu at 2.46 Å and 4 Ti at 3.15 Å [CuP₄ tetrahedron, angles 93 to 118°]", "P1": "4 P at 2.46 Å and 4 Ti at 2.56 Å", "P2": "4 Cu at 2.39 Å and 4 Ti at 2.64 Å"}, "lowest_mixture_of_other_formulas": [{"formula": "TiCu2P2", "space_group": "P-3m1", "share_of_atoms": 0.417, "formation_energy_eV_per_atom": -0.604, "structure_is_by_analogy": true}, {"formula": "TiP", "space_group": "P6_3/mmc", "share_of_atoms": 0.333, "formation_energy_eV_per_atom": -1.314, "structure_is_from": "the Materials Project"}, {"formula": "CuP2", "space_group": "P2_1/c", "share_of_atoms": 0.25, "formation_energy_eV_per_atom": -0.169, "structure_is_from": "the Materials Project"}], "energy_above_that_mixture_meV_per_atom": 75}, "structure": {"origin_choice": 2, "cell": {"a": 3.475, "c": 8.992}, "sites": [["Ti", "2c", 0.25, 0.25, 0.2915], ["Cu", "2a", 0.75, 0.25, 0], ["P", "2b", 0.75, 0.25, 0.5], ["P", "2c", 0.25, 0.25, 0.8168]], "relaxed_in": "r²SCAN", "before_relaxation": {"source": "a calculated one from the Alexandria database", "space_group": "P4/nmm", "origin_choice": 2, "cell": {"a": 3.496, "c": 8.962}, "sites": [["Ti", "2c", 0.25, 0.25, 0.2888], ["Cu", "2a", 0.75, 0.25, 0], ["P", "2b", 0.75, 0.25, 0.5], ["P", "2c", 0.25, 0.25, 0.8138]]}}, "notes_on_the_results": {"notes": ["Through its 8 P, Ti shares faces with 4 Ti, edges with 4 Ti and 4 Cu, and corners with 4 Ti and 8 Cu. Through its 4 P, Cu shares edges with 4 Ti and 4 Cu, and corners with 8 Ti and 4 Cu (Cu–P–Cu 93°).", "No lower state came from starting with parallel or opposed spins."]}, "run_times": {"relaxation_and_ground_state": ["The learned potential PET-MAD, first guess at the structure, which DFT may not use (8 atoms): 13 s on 4 vCPUs (AMD EPYC).", "r²SCAN single point, 11 runs: from 5 s (8 atoms, 288 k-points, light settings) to 24 s (16 atoms, 144 k-points, spin-polarised, light settings) on 4 vCPUs, summing to 2.1 min.", "r²SCAN single point, 2 runs (16 atoms, spin-polarised, light settings): 9 s (150 k-points) and 11 s (144 k-points) on 16 vCPUs (AMD EPYC).", "r²SCAN relaxation (8 atoms, 384 k-points, 6 steps): 12 s on 4 vCPUs (Intel Xeon).", "r²SCAN single point with band energies (8 atoms, 384 k-points, bands at 205 k-points): 13 s on 4 vCPUs (Intel Xeon).", "Together these used 16 vCPU-minutes."]}}